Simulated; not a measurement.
{"fragment": "HI", "formula": "HI", "covered_by": "dmbd*, 2 in the cell, or 1.3 a nm²", "abbreviations": {"dmbd": "2,3-dimethylbutadiene, C6H10"}, "face": "Ru(0001)", "about": "Part of a network of reactions for the thermal atomic layer deposition of Ru on itself. The slab was cut from the crystal at rev-vdW-DF2's lattice (a = 2.711, c = 4.276 Å), and is 6.4 Å thick, with its lowest 50% of atoms held. In rev-vdW-DF2's tests of this slab with Cl, CO and an adatom, a finer k-mesh than the energies' moved an energy of adsorption by up to 0.01 eV (0.5%), a wider cell (where the site was the same) by 0.01 eV (0.6%), and more held layers by 0.07 eV (3.3%), where the percentages are of those energies' mean size.", "method": "Plane-wave PAW DFT in our DFT code. rev-vdW-DF2 made the structures and vibrations, from starts that learned potentials proposed, and r²SCAN+rVV10, optB88-vdW and RPBE are single points on those structures. optB88-vdW is close kin to rev-vdW-DF2, so their agreement shows little. RPBE has no dispersion, so it binds large fragments too weakly, to the slab and to each other. A star marks what is adsorbed. Energies are electronic, with no zero-point energy unless they say so. PET-MAD ran with D3 dispersion. The slab is Ru100, with its lowest 50 atoms held, in a cell of 1.59 nm² by 25 Å, with a dipole correction. Its k-mesh is 2×2 shifted for structures and 3×3 shifted for energies, which are extrapolated from a Gaussian smearing of 0.2 eV. Each energy had a search for lower electronic states. rev-vdW-DF2's also tested for a magnet, and the other methods have spin only where it found one. In a bond or a structure the slab's atoms are marked (s) and the layer's (l), and z is from the slab's highest atom under the layer alone. Atoms count as bonded within 1.22 times the sum of their covalent radii plus 0.1 Å, and hollows of different stacking aren't told apart. Wavenumbers are with the slab held still, so by the reduced mass the stretch of a bond to one of its atoms is too low, by up to about half where that atom is much the lighter. The layer is held still too, so the stretch of a heavy atom's bond to one of its light atoms can be several times too low. The layer's copies are spectators, and whatever the equation names is added to them. Every structure has that same count, which stay whole on the slab but are arranged anew, and its energy is taken against the layer alone, as its own search arranged it, which needn't be the lowest way. What is added can squeeze the spectators into the rest of a small cell, which can cost more than on a wide face at this coverage. Only a metal atom that is added, bare or in a complex, may bond to spectators, and not if one of its ligands is their like. Any other bond to one counts as another species, and so as another step. Whether such a layer would form, or last at a process's temperature, isn't tested here.", "the_layer_alone_in_rev-vdW-DF2": {"copies_by_their_bonds": {"C to 1 Ru (×2); C to 2 Ru; C to 3 Ru; H to 1 Ru (×2)": 1, "C to 1 Ru (×3); C to 3 Ru": 1}}, "known_errors": ["Against 9 binding energies of H, O and small molecules on Ru, Rh and Ir, derived from measurements, the mean absolute error was 0.33 eV (29% of the mean size) in rev-vdW-DF2, 0.49 (43%) in r²SCAN+rVV10, 0.33 (29%) in optB88-vdW and 0.29 (25%) in RPBE. In rev-vdW-DF2, all of them were too strong. RPBE's error is mostly that of NH₃ and two alkanes, which it binds too weakly or not at all. In rev-vdW-DF2, 7 differences between them of over 0.2 eV (0.61 on average) were 25% off, and 100% had the right sign. So rev-vdW-DF2 missed our pass mark (0.2 eV and 25%, with differences under 50% off and 85% right in sign). Trends between faces are barely tested. No measured case had a halogen, a precursor or a large ligand, or was on Mo or a compound.", "That check is of clean faces. Among spectators only two values were checked, water's binding among O on Ru and CO's barrier to burning among O on Rh (with 0.44 of a layer, against the measured 0.5), and the mean absolute error was 0.18 eV (20% of the mean size) in rev-vdW-DF2, 0.33 (37%) in r²SCAN+rVV10, 0.18 (21%) in optB88-vdW and 0.27 (30%) in RPBE. These are too few for a pass.", "A lower arrangement may exist. A fragment that is no step's reactant has seldom had such a start.", "Of 161 random states and tops on covered faces, a search twice as long from another seed found one lower by over 0.1 eV for 29 (18%), by 1.12 eV at most, and only a higher one for 25. It found one for 1 of the 2 that had none.", "In 14 random cases with no spin in the narrower cells, VASP's r²SCAN+rVV10 gave the saddles' heights over their two ends within 0.008 eV of this program's on average (1.0% of their mean size), and 0.04 eV at worst."], "search": "The learned potential PET-MAD relaxed 69 starts, and then 32 changes to the lowest. Some were set aside, as it broke up (25 starts). Another learned potential relaxed the lowest again. DFT relaxed 4 of the proposed structures.", "reaction": "HI(g) → HI*", "its_energy_eV": {"covered": {"rev-vdW-DF2": -0.73, "r²SCAN+rVV10": -0.84, "optB88-vdW": -0.77, "RPBE": 0.03, "range": "0.87 eV, 147% of their mean size (0.11 eV without RPBE)", "signs": "too near zero to tell"}, "clean": {"rev-vdW-DF2": -0.78, "r²SCAN+rVV10": -0.9, "optB88-vdW": -0.77, "RPBE": -0.17}}, "rise_from_the_clean_face_eV": {"rev-vdW-DF2": 0.05, "r²SCAN+rVV10": 0.05, "optB88-vdW": 0.0, "RPBE": 0.2, "range": "0.20 eV, of values near zero (0.05 eV without RPBE)", "signs": "too near zero to tell"}, "in_rev-vdW-DF2": {"bonded": "I to 3 Ru", "bonded_on_the_clean_face": "I to 1 Ru", "bonds_to_the_slab_Å": {"I1–Ru(s)": [2.72, 2.74, 3.08]}, "own_bonds_Å": {"I1–H2": 1.77}, "bader_charge_e": -0.02, "bader_charges_e": {"I1": 0.13, "H2": -0.15}, "work_function_eV": {"the_layer_alone": 4.05, "with_it": 3.91}, "wavenumbers_cm-1": "54 57 105 283 445 1361", "to_the_nearest_spectators_Å": ["H2–H(l) 2.10", "I1–H(l) 3.63"], "structure_Å": "I1 0.00 0.00 2.24; H2 -0.10 -1.47 3.23; Ru(s) 1.38 -0.42 -0.09; Ru(s) 0.01 1.99 -0.11; Ru(s) -1.35 -0.38 -0.09; H(l) -0.56 -3.16 2.08; H(l) -3.39 1.25 2.61"}, "notes": ["Some of the clean face's values are from a cell of another width."], "doubts": ["Some of these results are doubtful; see the notes after them."], "notes_on_the_results": {"doubts": ["In rev-vdW-DF2 2 of 3 starts of HI* on the clean face didn't stay as they were. The lowest of those became H* + I*, 2.30 eV below the given state, which may be short-lived."]}, "run_times": ["a search for a fragment's layers with the learned potential PET-MAD (212 atoms): 4,407 s on 16 vCPUs (AMD EPYC).", "anneals by molecular dynamics, and relaxations with a learned potential, and not DFT (132 atoms): 113 s on one shared H100.", "relaxations with a learned potential, and not DFT, 2 runs (132 to 134 atoms): 1 to 2 s each on one shared H100.", "rev-vdW-DF2 relaxation of a slab in our DFT code, 8 runs (132 to 134 atoms): 158 to 856 s each on 16 vCPUs (AMD EPYC, Intel Xeon).", "a run of our DFT code that needed more memory (132 atoms): 815 s on 16 vCPUs (AMD EPYC).", "rev-vdW-DF2 single point on a slab in our DFT code, with a search for lower electronic states (132 atoms): 463 s on 32 vCPUs (AMD EPYC).", "a search for a fragment's poses with the learned potential PET-MAD (102 atoms): 327 s on 16 vCPUs (Intel Xeon).", "a search for a fragment's poses among spectators with the learned potential PET-MAD (134 atoms): 475 s on 16 vCPUs (AMD EPYC).", "r²SCAN+rVV10 single point on a slab in our DFT code, with a search for lower electronic states, 2 runs (132 to 134 atoms): 349 to 812 s each on 16 vCPUs (AMD EPYC, Intel Xeon).", "optB88-vdW single point on a slab in our DFT code, with a search for lower electronic states, 2 runs (132 to 134 atoms): 102 to 165 s each on 16 vCPUs (AMD EPYC).", "RPBE single point on a slab in our DFT code, with a search for lower electronic states, 2 runs (132 to 134 atoms): 103 to 139 s each on 16 vCPUs (AMD EPYC).", "rev-vdW-DF2 single point on a slab in our DFT code, with a search for lower electronic states, 2 runs (132 to 134 atoms): 83 to 805 s each on 16 vCPUs (AMD EPYC).", "rev-vdW-DF2 force constants of an adsorbate by finite differences in our DFT code (134 atoms): 1,425 s on 16 vCPUs (Intel Xeon)."]}